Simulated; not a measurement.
{"formula": "GdAl", "space_group": "Cmcm", "property": "surface energy and work function", "of": {"face": "(1 1 0)", "termination": "Gd, with Al at 0.95 Å beneath it as cut"}, "method": {"name": "r²SCAN on a slab", "program": "dft", "known_error": "In our r²SCAN tests on four faces of Fe and Ni, work functions were 0.25 to 1.0 eV too low, and Fe's mean surface energy matched measurement; other magnets' are untested."}, "notes": ["The slab was started in the crystal's magnetic order, and no other was tried at the face.", "The surface stress is rough: in our test on one face of a metal, it went from 0.8 to 1.9 N/m with the mesh and the thickness.", "The moments are sizes, for each element's outermost atoms, however deep those lie. Each is within a sphere whose radius is about 0.4 of its atom's shortest bond, so a change in that bond at the face changes the value by that alone.", "The cut breaks 30.3 Gd–Al (3.09 to 3.40 Å) and 12.1 Gd–Gd (3.33 to 3.39 Å) bonds per nm², for the two new faces together.", "The slab is bare and stoichiometric. A learned potential (PET-OMat, with Tb for Gd) chose its cut and starting positions, from which r²SCAN relaxed it. A reconstruction may have been missed, and no other thickness was tried.", "The remaining notes are on the crystal's structure and ground state.", "r²SCAN can choose the wrong magnetic order in a metal."], "structure": {"cell": {"a": 9.095, "b": 7.504, "c": 5.607}, "sites": [["Gd", "8g", 0.1833, 0.3473, 0.25], ["Al", "4a", 0, 0, 0], ["Al", "4c", 0, 0.6945, 0.25]], "relaxed_in": "r²SCAN", "starting_structure": "a calculated one from the Materials Project", "slab": {"atoms": 32, "thickness_A": 11.6, "surface_cell": {"a": 5.61, "b": 11.79, "gamma": 90.0}}}, "values": {"surface_energy_J_per_m2": 1.24, "work_function_eV": 2.97, "tensile_surface_stress_averaged_over_directions_N_per_m": 0.8, "outer_atoms_move_out_from_slab_middle_A": {"Gd": -0.27}, "moment_within_spheres_of_topmost_atoms_μB": {"Gd": 7.5}, "their_moment_within_spheres_in_the_crystal_μB": {"Gd": 7.31}}, "ground_state": {"method": "r²SCAN", "program": "dft", "energy_above_hull_meV_per_atom": 30, "magnetic_order": "antiferromagnetic"}, "notes_on_the_results": {"notes": ["Another cut of this face gives 1.33 J/m².", "The remaining notes are on the crystal's structure and ground state.", "Another structure of this formula, in space group Cmcm too but with its atoms arranged differently, lies 8 meV per atom below the crystal."]}, "run_times": {"this_property": ["The learned potential PET-OMat, first guess at the structure, which DFT may not use (16 atoms): 16 s on 4 vCPUs (AMD EPYC).", "The learned potential PET-OMat, screening and relaxations of candidate slabs, 4 runs: from 60 s (at most 96 atoms, 1 face) to 4.2 min (at most 96 atoms, 13 faces) on 16 vCPUs (AMD EPYC), summing to 8.4 min.", "r²SCAN relaxation in a fixed cell, 5 runs (32 atoms, spin-polarised, cell with vacuum): from 89 s (20 k-points, 5 steps) to 6.3 min (28 k-points, 5 steps) on 16 vCPUs (Intel Xeon), summing to 17 min.", "r²SCAN single point, 8 runs (spin-polarised): from 41 s (16 atoms, 600 k-points) to 4.5 min (32 atoms, 48 k-points, cell with vacuum) on 16 vCPUs, summing to 17 min.", "Together these used 11 vCPU-hours.", "These runs were for 5 cuts of its faces together."]}}